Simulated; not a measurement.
{"formula": "In2GaAlSe6", "space_group": "C2/c", "property": "effective masses", "method": {"name": "r²SCAN+rVV10 without spin–orbit coupling or phonons, as the bare bands' conductivity masses, averaged over each edge's carriers at 300 K", "program": "The DFT code and BoltzTraP2 26.3.1", "known_error": "In our tests against HSE06 with spin–orbit coupling, r²SCAN's mean masses were 8% off for the electrons of 12 semiconductors and 13% off for the holes of nine, which were mostly too light."}, "notes": ["A carrier's mass is the harmonic mean over directions.", "The distance to the next band is the least at one k-point, among the states within 0.1 eV of the edge."], "caution": "The crystal's structure or ground state is in some doubt; see the notes after the results.", "values": {"electron_mass_mₑ": 0.31, "electron_masses_by_direction_mₑ": {"at 16° from the normal to the bc plane": 0.29, "at 16° from c": 0.31, "along b": 0.34}, "electron_density_of_states_mass_mₑ": 0.3, "effective_density_of_conduction_states_at_300_K_per_cm3": 4e+18, "conduction_bottom_at": "Γ", "distance_to_the_next_conduction_band_eV": 0.0, "hole_mass_mₑ": 1.4, "hole_masses_by_direction_mₑ": {"along b": 0.76, "at 20° from [101]": 1.9, "at 20° from c": 3.6}, "hole_density_of_states_mass_mₑ": 2.0, "effective_density_of_valence_states_at_300_K_per_cm3": 7.2e+19, "valence_top_at": "Γ", "distance_to_the_next_valence_band_eV": 0.01}, "structure": {"cell": {"a": 11.986, "b": 16.349, "c": 6.067, "beta": 119.88}, "sites": [["In", "8f", 0.1252, 0.0845, 0.0774], ["Ga", "4e", 0, 0.3214, 0.25], ["Al", "4e", 0, 0.6724, 0.25], ["Se", "8f", 0.113, 0.4143, 0.6071], ["Se", "8f", 0.1325, 0.0794, 0.6367], ["Se", "8f", 0.1386, 0.2523, 0.1305]], "relaxed_in": "r²SCAN+rVV10", "starting_structure": "a calculated one from the Alexandria database"}, "ground_state": {"method": "r²SCAN+rVV10", "program": "dft", "energy_above_hull_meV_per_atom": 51, "magnetic_order": "none"}, "notes_on_the_results": {"notes": ["The remaining notes are on the crystal's structure and ground state.", "At its size, the gap in r²SCAN+rVV10 is typically 20 to 40% too narrow, by our tests, and can be under half the real one."]}, "run_times": {"this_property": ["r²SCAN+rVV10 single point with band energies, 6 runs (20 atoms, 24 k-points): from 15 s (bands at 37 k-points) to 82 s (bands at 320 k-points) on 16 vCPUs (AMD EPYC), summing to 5.3 min.", "BoltzTraP2, band interpolation and Boltzmann transport (20 atoms, 5 bands, 744 irreducible k-points): 21 s on 4 vCPUs (AMD EPYC).", "Together these used 86 vCPU-minutes."]}}